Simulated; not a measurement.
{"formula": "Ba2MgP2", "space_group": "Cmc2_1", "property": "second-order optical susceptibility", "method": {"name": "r²SCAN perturbation theory to third order, for the electrons at low frequency with the ions held, on the structure from r²SCAN+rVV10", "program": "The DFT code, with our own scripts for the figures over directions", "known_error": "In our tests on CdTe, ZnGeP₂, GaAs and ZnO, whose gaps in r²SCAN are under 1.5 eV, the largest entries were 1.2, 1.2, 1.35 and 3.2 times those measured with infrared light (ZnO's by Zu et al., arXiv:2304.14532), and a smaller entry was far rougher."}, "notes": ["The response has local fields but no excitons, and keeps r²SCAN's own gap, which is about 1.3 eV on its k-mesh, though a mesh can miss the band edges.", "d is half of χ⁽²⁾, in Voigt's notation with x, y and z along a, b and c. Symmetry, and Kleinman's at low frequency, gives the entries that aren't listed, and all change sign in the inverted crystal.", "A powder's d is Kurtz and Perry's root mean square over orientations, which ignores phase matching. The largest d is a size, without its sign.", "The remaining notes are on the crystal's structure and ground state.", "The gap in r²SCAN+rVV10 is typically 20 to 30% too narrow, by our tests."], "structure": {"cell": {"a": 4.468, "b": 16.898, "c": 8.002}, "sites": [["Ba", "4a", 0, 0.0445, 0], ["Ba", "4a", 0, 0.2033, 0.3273], ["Mg", "4a", 0, 0.4074, 0.1397], ["P", "4a", 0, 0.1674, 0.7097], ["P", "4a", 0, 0.4458, 0.8061]], "relaxed_in": "r²SCAN+rVV10", "starting_structure": "a calculated one, made by putting other elements into a structure from the Materials Project or the Crystallography Open Database and relaxing it with the learned potential PET-OMat"}, "values": {"powder_d_pm_per_V": 13.0, "largest_d_with_pump_and_harmonic_polarised_alike_pm_per_V": 27.3, "light_polarised_for_that_d": "along c", "d_pm_per_V": {"d33": 27.3, "d31": -12.3, "d32": -8.03}, "refractive_indices_for_light_polarised": {"along a": 2.761, "along b": 2.685, "along c": 2.798}, "miller_ratio_pm_per_V": 0.046}, "ground_state": {"method": "r²SCAN+rVV10", "program": "dft", "energy_above_hull_meV_per_atom": 0, "magnetic_order": "none"}, "notes_on_the_results": {"notes": ["Miller's ratio is the powder's d over the cube of the mean linear susceptibility. The run bounds its own numerical error at 0.03 pm/V in an entry of d."]}, "run_times": {"this_property": ["r²SCAN DFPT Raman tensors and χ⁽²⁾ with their ground state (10 atoms, 75 k-points, 405-point k-mesh for the density and further k-points of its own for the field's response): 4.6 min on 16 vCPUs (AMD EPYC)."]}}